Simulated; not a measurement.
{"formula": "BaLaAuTe2Se", "space_group": "Cmcm", "property": "Seebeck coefficient against doping and temperature", "of": {"carriers": "electrons"}, "method": {"name": "Boltzmann equation at a constant relaxation time, on HSE06's bands with spin–orbit coupling, as our own script fitted them to its levels and r²SCAN's", "program": "The DFT code and BoltzTraP2 26.3.1", "known_error": "In our only tests with gaps over 1 eV in r²SCAN, on three oxides and TiCoSb, whose gaps reach 2.2 eV, it fell short of all 14 measured coefficients, typically by a third. Our checks add no k-points between the lines that a note describes, so a value can occasionally be off by several times what they show, above all where many bands cross near an edge, as in a supercell."}, "notes": ["Each mass is that of one parabolic band with as many electrons and the same conductivity or Seebeck coefficient.", "The values without an axis are for grains of all orientations side by side.", "While one sign of carrier conducts, the coefficient depends on how the relaxation time changes with energy, and not on its length. The second set of values has scattering in proportion to the density of states, which in doped crystals missed measurements by more, nearly always falling short, and sometimes had the wrong sign.", "Doping only moves the Fermi level in the static crystal's bands, which is crude at 10²¹ per cm³. Phonon drag and polarons are left out, and whether the crystal can be so doped or so heated isn't calculated.", "The remaining notes are on the crystal's structure and ground state.", "Without spin–orbit coupling, a narrow gap in r²SCAN+rVV10 of a compound of Sb, Te, Hg or Tl can be too wide as well as too narrow.", "With spin–orbit coupling a gap in r²SCAN+rVV10 is usually too narrow, so it needn't be nearer the real one than the gap without."], "structure": {"cell": {"a": 4.509, "b": 14.891, "c": 11.219}, "sites": [["Ba", "4c", 0, 0.2661, 0.25], ["La", "4a", 0, 0, 0], ["Au", "4c", 0, 0.5305, 0.25], ["Te", "8f", 0, 0.3518, 0.5605], ["Se", "4c", 0, 0.9263, 0.25]], "relaxed_in": "r²SCAN+rVV10", "starting_structure": "a calculated one from the Open Quantum Materials Database"}, "values": {"net_doping_per_cm3": [1e+18, 1e+19, 1e+20, 1e+21], "seebeck_coefficient_microvolt_per_K": {"300 K": [-420, -238, -96, -28], "600 K": [-542, -347, -173, -60], "900 K": [-610, -413, -227, -86]}, "seebeck_coefficient_with_scattering_by_density_of_states_microvolt_per_K": {"300 K": [-287, -126, -60, -16], "600 K": [-437, -250, -107, -33], "900 K": [-515, -321, -150, -49]}, "seebeck_coefficient_by_axis_microvolt_per_K": {"a": {"300 K": [-413, -232, -100, -32], "600 K": [-546, -352, -182, -65], "900 K": [-620, -424, -239, -92]}, "b": {"300 K": [-436, -250, -94, -17], "600 K": [-540, -344, -164, -38], "900 K": [-595, -398, -209, -59]}, "c": {"300 K": [-422, -242, -90, -26], "600 K": [-534, -338, -159, -58], "900 K": [-596, -399, -212, -86]}}, "conductivity_over_relaxation_time_1e18_per_ohm_m_s": {"300 K": [0.052, 0.48, 4.1, 36], "600 K": [0.044, 0.43, 4.1, 36], "900 K": [0.041, 0.41, 4.0, 35]}, "conductivity_over_relaxation_time_by_axis_1e18_per_ohm_m_s": {"a": {"300 K": [0.089, 0.8, 6.7, 71], "600 K": [0.073, 0.72, 6.9, 71], "900 K": [0.071, 0.71, 7.0, 70]}, "b": {"300 K": [0.032, 0.31, 2.8, 18], "600 K": [0.028, 0.28, 2.7, 17], "900 K": [0.026, 0.26, 2.4, 16]}, "c": {"300 K": [0.036, 0.33, 3.0, 19], "600 K": [0.03, 0.29, 2.7, 19], "900 K": [0.027, 0.26, 2.5, 19]}}, "undoped_seebeck_coefficient_microvolt_per_K": {"600 K": 85, "900 K": 2}, "undoped_seebeck_coefficient_with_scattering_by_density_of_states_microvolt_per_K": {"600 K": 178, "900 K": 65}, "undoped_seebeck_coefficient_by_axis_microvolt_per_K": {"a": {"600 K": 35, "900 K": -84}, "b": {"600 K": 364, "900 K": 273}, "c": {"600 K": -188, "900 K": -164}}, "undoped_conductivity_over_relaxation_time_1e18_per_ohm_m_s": {"600 K": 8.4e-06, "900 K": 0.0012}, "undoped_conductivity_over_relaxation_time_by_axis_1e18_per_ohm_m_s": {"a": {"600 K": 1.3e-05, "900 K": 0.0019}, "b": {"600 K": 6.9e-06, "900 K": 0.001}, "c": {"600 K": 4.7e-06, "900 K": 0.00064}}, "undoped_carriers_of_each_sign_per_cm3": {"600 K": 89000000000000.0, "900 K": 1.4e+16}, "fermi_level_above_the_conduction_band_bottom_eV": {"300 K": [-0.05, 0.01, 0.12, 0.41], "600 K": [-0.18, -0.06, 0.09, 0.4], "900 K": [-0.33, -0.15, 0.05, 0.39]}, "conductivity_mass_in_electron_masses": {"300 K": [0.54, 0.59, 0.68, 0.79], "600 K": [0.65, 0.65, 0.69, 0.79], "900 K": [0.69, 0.69, 0.71, 0.8]}, "seebeck_mass_in_electron_masses": {"300 K": [0.56, 0.62, 0.74, 0.95], "600 K": [0.73, 0.74, 0.81, 1.0], "900 K": [0.82, 0.83, 0.87, 1.0]}, "highest_power_factor_over_relaxation_time_1e10_W_per_m_K2_s": {"300 K": 4.7, "600 K": 15, "900 K": 28}, "doping_at_that_power_factor_per_cm3": {"300 K": 4e+20, "600 K": 4e+20, "900 K": 5e+20}, "seebeck_coefficient_at_that_power_factor_microvolt_per_K": {"300 K": -53, "600 K": -98, "900 K": -122}, "with_a_coefficient_of_at_least_100_microvolt_per_K": {"highest_power_factor_over_relaxation_time_1e10_W_per_m_K2_s": {"300 K": 3.9, "600 K": 15}, "doping_at_that_power_factor_per_cm3": {"300 K": 7e+19, "600 K": 4e+20}, "seebeck_coefficient_at_that_power_factor_microvolt_per_K": {"300 K": -119, "600 K": -101}}, "gap_of_these_bands_eV": 1.31}, "ground_state": {"method": "r²SCAN+rVV10", "program": "dft", "energy_above_hull_meV_per_atom": 19, "magnetic_order": "none"}, "notes_on_the_results": {"notes": ["The bands are r²SCAN's, corrected by a fit to HSE06's own levels at 60 k-points. Near the edges the fit misses a point that is left out of it by about 18 meV, on average.", "The bands have a gap of 1.31 eV, against a gap of 1.10 eV in r²SCAN with spin–orbit coupling. HSE06 places f bands only roughly, so these results would be unreliable if the narrow f bands of La lay near a band edge, which this calculation doesn't tell.", "Within 0.3 eV of their bottom, the conduction bands have minima at the zone-boundary point k = (0, 1, 0) (one valley) and at the zone-boundary point k = (0, 1, 0) (one valley, 0.25 eV higher). Here k is in the reciprocal axes of the conventional cell. Valleys with a barrier of under 15 meV between them count as one. Where two bands cross, the interpolation can make the crossing look like a valley.", "The sums count the calculated bands' states within 1.2 eV of the band edges, with BoltzTraP2's limit on the Fermi function's argument (fd._FD_XMAX) set to 60. For the second set, our script finds the mean squared velocity at each energy in bins of 0.005 meV, on up to eight randomly shifted k-meshes.", "BoltzTraP2 interpolated the bands from 346 k-points that symmetry leaves distinct, and misses further points near the edges by about 10 meV. The crystal's lattice planes lie up to 11.2 Å apart, so each k-point near a band edge was put on a line of 12 across the zone, at right angles to those planes. As a check, the sums were repeated with lines of half as many, and with a Fourier series that is smoother from one line to the next, each time with other random shifts. That changes the given tables of Seebeck coefficients and conductivities by 5% or less, with a coefficient's size taken as at least 86 μV/K and at most 500.", "The undoped values hang on the gap, and the coefficient above all on the assumption that electrons and holes have the same relaxation time. At 600 and 900 K they hold only for a perfect crystal, since a real one's defects can outnumber so few carriers. At 300 K so few carriers cross the gap that they aren't given.", "The highest power factor is sought among the dopings of 10¹⁷ to 10²¹ per cm³ that give the coefficient the carriers' own sign, and leave the Fermi level within 0.5 eV of the gap. At 300 and 600 K its coefficient is under 100 μV/K in size, so the carriers' own conduction of heat would leave a poor thermoelectric."]}, "run_times": {"this_property": ["r²SCAN single point, 2 runs (12 atoms): 14 s (24 k-points) and 26 s (120 k-points) on 4 vCPUs (AMD EPYC).", "r²SCAN single point with band energies (12 atoms, 24 k-points, bands at 49 k-points): 9 s on 16 vCPUs (AMD EPYC).", "r²SCAN single point with band energies, 2 runs (12 atoms, 24 k-points): 16 s (bands at 7 k-points) and 19 s (bands at 8 k-points) on 4 vCPUs (AMD EPYC).", "r²SCAN+SOC single point with band energies, 5 runs (12 atoms, 24 k-points): from 20 s (bands at 6 k-points) to 71 s (bands at 60 k-points) on 16 vCPUs (Intel Xeon), summing to 3.5 min.", "Gaussian-process model of a hybrid's correction to the bands, 5 runs: 1 to 2 s each on 4 vCPUs (AMD EPYC), summing to 7 s.", "HSE06+SOC single point with band energies, 5 runs (12 atoms, 12 k-points, light settings): from 2.4 min to 5.0 min (both of those: bands at 12 k-points) on 32 vCPUs (Intel Xeon), summing to 16 min.", "r²SCAN+SOC single point with band energies, 3 runs (12 atoms, 24 k-points): from 1.7 min (bands at 71 k-points) to 2.0 min (bands at 72 k-points) on 16 vCPUs (Intel Xeon), summing to 5.8 min.", "BoltzTraP2, band interpolation and Boltzmann transport, 3 runs (12 atoms, 9 bands): from 6 s (250 irreducible k-points) to 8 s (346 irreducible k-points) on 4 vCPUs (AMD EPYC), summing to 20 s.", "BoltzTraP2, band interpolation and search for valleys (12 atoms, 9 bands, 137 irreducible k-points): 3 s on 4 vCPUs (AMD EPYC).", "Together these used 11 vCPU-hours."]}}